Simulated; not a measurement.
{"formula": "MgSb2O4", "space_group": "P4_2/mbc", "property": "point defect", "of": {"defect": "O vacancy", "site": ["O", "8h", 0.1341, 0.4002, 0]}, "method": {"name": "HSE06 supercell at one k-point, with the atoms held where r²SCAN left them after a search in PBEsol, and corrected for its size", "program": "VASP 6.6.1, with our DFT code for the band gap and the permittivities, and pydefect 0.10.1 for the correction", "known_error": "Seven anion vacancies' levels were 0.5 eV from measured ones on average."}, "notes": ["The remaining notes are on the crystal's structure and ground state.", "The gap in r²SCAN is typically 20 to 30% too narrow, by our tests."], "caution": "Some of these results are doubtful; see the notes after them.", "structure": {"cell": {"a": 8.506, "c": 5.957}, "sites": [["Mg", "4d", 0, 0.5, 0.25], ["Sb", "8h", 0.1651, 0.1751, 0], ["O", "8g", 0.1773, 0.6773, 0.25], ["O", "8h", 0.1341, 0.4002, 0]], "relaxed_in": "r²SCAN", "starting_structure": "a calculated one from the Materials Project"}, "values": {"host_band_gap_eV": 3.42, "stable_charges": [2, 0], "further_charges_may_be_stable": true, "transition_levels": [{"charges": "+2/0", "above_valence_band_eV": 1.97, "below_conduction_band_eV": 1.45}]}, "ground_state": {"method": "r²SCAN", "program": "our DFT code", "energy_above_hull_meV_per_atom": 0, "magnetic_order": "none"}, "notes_on_the_results": {"notes": ["Charges from +2 to 0 were calculated, in a supercell of 56 atoms whose images lie 10.4 Å apart. There, at one mean-value k-point, away from Γ, VASP relaxed seven defect structures with PBEsol, and then, with r²SCAN, the best at each charge that the defect held. A relaxation stops, often at its first step in the second functional, once it is predicted to gain under 4 meV more in the first or 8 meV in the second, and that gain is counted. One that runs out of steps may have up to 50 meV left. The size correction (after Kumagai and Oba) uses a static permittivity of 8.3 to 10.5 by axis. Of two sites it is on the one that is lowest at a charge of +2, by 0.52 eV in PBEsol. Its other charges were started only there, and on another site its levels may differ.", "VASP then ran HSE06 on three of the defect's structures and on the perfect cell, with the atoms held. Those are the states that were stable in r²SCAN or might become so, and the hybrid hasn't tested any other charge. The valence-band top is the perfect cell's highest level, moved by r²SCAN's step from its k-point to the true top, and the gap of 3.4 eV is HSE06's by our DFT code. These values leave out spin–orbit coupling, which narrows the ground state's gap by 0.02 eV.", "As the Fermi level rises through the gap, the defect's charge seems to go from +2 to 0. (+2/0) lies 1.97 eV above the valence-band top and 1.45 eV below the conduction-band bottom. It takes more than one electron at once, but there the charge +1 lies 0.06 eV higher, so near that a negative U isn't shown. No negative state was found to be stable in the gap.", "Counting from the valence-band top, the study from r²SCAN's energies, in the same gap, has (+2/+1) at 1.90 eV; (+1/0) at 1.90 eV.", "At a charge of +2, its nearest Sb (at first 1.93 Å away) moves about 0.8 Å outwards, and its 2 nearest Mg (at first 2.06 Å away) move about 0.2 Å outwards. At a charge of 0, its nearest Sb (at first 1.93 Å away) moves about 0.3 Å inwards, and its 2 nearest Mg (at first 2.06 Å away) move about 0.1 Å outwards.", "No run was made at a negative charge, since the search stops where PBEsol shows no level of the defect's own for more electrons, so such a state isn't ruled out.", "The study in r²SCAN has these doubts, which the hybrid hasn't tested. A separate search, for the crystal's neutral vacancies, which our DFT code relaxed from a learned potential's guesses, found this defect lower, with a formation energy at the valence-band top of 1.45 eV at a charge of 0, though perhaps on another site. So a stable charge or a level may be missing or wrong here.", "HSE06 often makes so wide a gap too narrow, by a few tenths of an eV or, in the widest, by over 2 eV, so levels may lie further from one edge or both than is given, and one just inside the true gap may be missed."]}, "run_times": {"this_property": ["Our DFT code, r²SCAN single point (28 atoms, 24 k-points): 15 s on 4 vCPUs (Intel Xeon Platinum 8175M).", "Our DFT code, HSE06 single point (28 atoms, 36 k-points): 1.9 min on 16 vCPUs (AMD EPYC).", "Our DFT code, r²SCAN single point with band energies (28 atoms, 54 k-points, bands at 4 k-points): 14 s on 4 vCPUs (Intel Xeon 6975P-C).", "Our DFT code, r²SCAN DFPT Γ-point phonons, permittivity and Born charges with their ground state (28 atoms, 54 k-points, further k-points of its own for the field's response): 5.7 min on 4 vCPUs (AMD EPYC 9R45).", "pydefect, finite-size charge corrections, 9 runs: 2 to 3 s each on 4 vCPUs, summing to 23 s.", "Its runs, timed or not, include those on the perfect crystal, and the semilocal search for the defect's structures."]}}